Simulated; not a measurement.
{"formula": "CdZnGeSe4", "space_group": "I-4", "property": "spin–orbit splittings at the band edges", "method": {"name": "r²SCAN with spin–orbit coupling", "program": "dft", "known_error": "In our tests on 11 semiconductors with no atom heavier than tellurium, r²SCAN's split-off energies were typically 5% under the measured ones (in Carrier and Wei, arXiv:cond-mat/0403409), while its gaps are usually too narrow, and its spin splittings have had only one test against measurement (Sakano et al., arXiv:1205.3005)."}, "notes": ["The bands, and so the gap, were made self-consistent with spin–orbit coupling, with no atom moved.", "The remaining notes are on the crystal's structure and ground state.", "The gap in r²SCAN+rVV10 is typically 20 to 30% too narrow, by our tests."], "structure": {"cell": {"a": 5.507, "c": 11.579}, "sites": [["Cd", "2a", 0, 0, 0], ["Zn", "2c", 0, 0.5, 0.25], ["Ge", "2d", 0, 0.5, 0.75], ["Se", "8g", 0.2109, 0.2279, 0.626]], "relaxed_in": "r²SCAN+rVV10", "starting_structure": "a calculated one, made by putting other elements into a structure from the Materials Project or the Crystallography Open Database and relaxing it with the learned potential PET-OMat"}, "values": {"r²SCAN_gap_without_the_coupling_eV": 1.36, "r²SCAN_gap_with_the_coupling_eV": 1.24, "valence_top_at": "Γ", "conduction_bottom_at": "Γ", "valence_split_off_energy_eV": 0.36, "valence_spin_splitting_meV": 0, "valence_spin_splitting_coefficient_α_eV_Å": 0.06, "conduction_spin_splitting_meV": 0, "conduction_spin_splitting_coefficient_α_eV_Å": 0.09}, "ground_state": {"method": "r²SCAN+rVV10", "program": "dft", "energy_above_hull_meV_per_atom": 20, "magnetic_order": "none"}, "notes_on_the_results": {"notes": ["Without the coupling, the valence edge at Γ has three levels within 276 meV. With it, the second pair of levels there lies 123 meV lower than the first, and the third 502 meV lower. That fits one threefold level which the crystal field has split, with a split-off energy of 360 meV, though the levels' orbitals weren't examined.", "Without the coupling, the conduction edge isn't a threefold level that lies clear of the other bands, so it gets no split-off energy.", "Spins at the valence edge: the band's two branches lie within 1 meV of each other. Near Γ they part by 2αk, with a linear coefficient α of 0.06 eV Å across [0 0 1] and next to nothing along it. The two branches carry next to no spin.", "Spins at the conduction edge: the band's two branches lie within 1 meV of each other. Near Γ they part by 2αk, with a linear coefficient α of 0.09 eV Å across [0 0 1] and next to nothing along it. The spins turn the opposite way to k as k goes round the point, in Dresselhaus's pattern. Their component along any one axis makes up at most 50% of their squared length, with each direction of k weighted by its splitting squared. Rashba's pattern makes up 0% of the spins' squared length, with the same weights."]}, "run_times": {"this_property": ["r²SCAN single point, 2 runs (7 atoms): 4 s (4×4×4 k-mesh) and 7 s (245 k-points) on 4 vCPUs (AMD EPYC).", "r²SCAN single point with band energies, 2 runs (7 atoms, 4×4×4 k-mesh): 6 s (bands at 7 k-points) and 9 s (bands at 49 k-points) on 4 vCPUs (AMD EPYC).", "r²SCAN+SOC single point with band energies (7 atoms, 4×4×4 k-mesh, with a search for the band edges over many further k-points): 16 s on 16 vCPUs (AMD EPYC).", "Together these used 6.0 vCPU-minutes."]}}